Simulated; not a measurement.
{"formula": "Y3RuSi3", "space_group": "C2/m", "property": "Bader charges", "method": {"name": "r²SCAN, with Bader's analysis of the density", "program": "our DFT code", "known_error": "In our tests on over 100 crystals, our DFT code's and VASP's mean charges of an element differed by 0.01 e in the median, and by about 0.3 e at most, in perchlorates, where our DFT code's match a calculation with all the electrons."}, "notes": ["Sites are numbered by element in the order of the structure's list, and are given only where an element's atoms differ by 0.05 e or more.", "A Bader charge is not an oxidation state: in a salt it's usually smaller, and in an alloy it also counts how the atoms share the space.", "Our own script averages the atoms' charges, and gives any maximum of the density on a bond between two like atoms of a non-metal or metalloid to those atoms.", "Electrons between the atoms, as in an electride, count as an atom's unless the density has a maximum there."], "caution": "The crystal's structure or ground state is in some doubt; see the notes after the results.", "values": {"mean_charges_e": {"Y": 1.56, "Ru": -1.31, "Si": -1.12}, "charges_of_unlike_sites_e": {"Y1": 1.63, "Y2": 1.49, "Y3": 1.56, "Si1": -0.33, "Si2": -1.57, "Si3": -1.47}, "mean_basin_volumes_Å3": {"Y": 16.4, "Ru": 22.0, "Si": 23.7}}, "structure": {"cell": {"a": 10.62, "b": 4.224, "c": 13.585, "beta": 111}, "sites": [["Y", "4i", 0.0213, 0, 0.3761], ["Y", "4i", 0.103, 0, 0.9209], ["Y", "4i", 0.2452, 0, 0.2279], ["Ru", "4i", 0.2525, 0, 0.5857], ["Si", "4i", 0.3601, 0, 0.4571], ["Si", "4i", 0.3901, 0, 0.9251], ["Si", "4i", 0.4475, 0, 0.7614]], "relaxed_in": "r²SCAN", "starting_structure": "a calculated one from the Alexandria database"}, "ground_state": {"method": "r²SCAN", "program": "our DFT code", "energy_above_hull_meV_per_atom": 0, "magnetic_order": "ferromagnetic", "kind_of_order_is_decided_in_this_method": false}, "notes_on_the_results": {"notes": ["The remaining notes are on the crystal's structure and ground state.", "Learned potentials relaxed some other structures of this formula and put them higher, and DFT didn't calculate them, so one may still be lower.", "The magnetic order is undecided, since the lowest states are too close to rank with confidence. DFT often gives a metal weak moments that the real one lacks, so this one's may not be real."]}, "run_times": {"this_property": ["Our DFT code, r²SCAN single point with Bader charges (14 atoms, 400 k-points, spin-polarised): 87 s on 16 vCPUs (AMD EPYC)."]}}